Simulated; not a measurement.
{"material": "amorphous SiO₂/largely crystalline HfO₂ with an oxide layer of 75% P and 25% Ti", "family": "dipole layers between amorphous silica and largely crystalline hafnia", "design": {"dopant": "P", "codopant": "Ti", "share": 25}, "added_cations_1e14_per_cm2": {"P": 5.44, "Ti": 1.81}, "method": "Learned potentials made this structure. NEP89 quenched the two films, and PET-MAD relaxed them, and then, with every mass set to 25 u, melted the middle of the stack at 5000 K, held it at 3200 K for 4.5 ps, cooled it to 1400 K in 9 ps and then to 100 K, and relaxed it. r²SCAN at 500 eV (PAW, Γ point, dipole correction) then relaxed it for up to 12 steps, towards 0.12 eV/Å. Atoms tagged 0 stayed where the potentials put them, and those tagged 2 moved as one body. The undoped stacks' and crystalline oxides' values were calculated beforehand in the DFT code, with the same PAW files. A threshold shift is the vacuum step of a blank, which is the same stack with a layer of HfO₂, less this stack's. Each film's order is measured by the strongest Bragg peak of its outermost 12 cations, which is 1 in a perfect crystal. With only that many atoms, even a glass has a sizeable peak by chance. They are mostly atoms that are held during the melt, so either film can be less ordered nearer the layer. A cell counts only if a chain of bonds to oxygen joins the silica to the hafnia. By our own rule, a bond is within 1.25 times the sum of two covalent radii, or 3.1 Å for Ag, Cd, Hg, Tl, Pb, Bi and Po. This test wasn't applied to the blank's cells, or to those of the check against measurements. In trials with P alone, no chain of bonds joined the silica to the hafnia in 3 of 16 cells. The shift of such a cell is that of two separate faces with the oxide between them, and not of a bonded gate stack.", "check_against_measurements": "This method missed its check: for six elements, differences between mean shifts were 0.32 V off, where 0.25 was allowed and predicting no change gives 0.44. That supports a large change's direction, and not its size. The other quantities are unchecked. No measured shift was compared for P. Measured with Ti alone, in other stacks: about +0.25 V for 1 nm of its oxide (Maeng et al., Applied Physics Letters 96, 082905, 2010).", "limits": "There is no silicon channel, gate metal or fixed charge, and the layer was put at the interface by hand. The potentials have no explicit long-range electrostatics. PET-MAD's energies favour large dipoles more than r²SCAN's do, so it probably exaggerates differences between layers. The slab's free faces can set its gap. The melt's height is fixed by an assumed volume for each oxide, which the added thickness mostly repeats.", "zero_of_the_shifts": "The blank only adds HfO₂ to HfO₂, which should shift nothing, yet its vacuum step lies 0.26 ± 0.05 V from that of the stack with no layer, for an unknown cause. So the zero of these shifts is unsure by about that much, and those from the blank were mostly more negative than the measured ones.", "threshold_shift_of_all_cells_V": {"mean": -0.419, "standard_error": 0.09, "cells": 112, "mean_from_the_stack_with_no_layer": -0.178}, "r2SCAN": {"vacuum_step_hafnia_less_silica_eV": -1.452, "slab_gap_eV": 4.005, "highest_filled_state_shares": {"Si": 0.0, "O": 0.96, "Hf": 0.01, "P": 0.02, "Ti": 0.01}, "lowest_empty_state_shares": {"Si": 0.0, "O": 0.18, "Hf": 0.01, "P": 0.01, "Ti": 0.79}, "threshold_shift_V": 0.048, "largest_force_left_eV_per_angstrom": 0.12, "dopants": {"P": {"effective_coordination_number": 3.78, "oxygen_bond_angstrom": 1.533, "share_of_its_oxygens_on_Si": 0.0, "share_of_its_oxygens_on_Hf": 0.74}, "Ti": {"effective_coordination_number": 4.42, "oxygen_bond_angstrom": 1.87, "share_of_its_oxygens_on_Si": 0.0, "share_of_its_oxygens_on_Hf": 0.33}}, "strongest_Bragg_peak_of_the_outermost": {"Hf": 1.0, "Si": 0.56}, "fewest_bonds_to_cut_to_part_the_films": 1, "Si_O_Si_bridges": 48, "oxygens_on_one_Si": 0, "O_O_bonds": 0}, "structure_from_the_learned_potentials": {"cell_angstrom": [10.5, 10.5, 30.0], "elements": "Si O Si O O Si Si O Si O O O O Si O Si O O O O Si O Si O O Si Si Si O O O O Si O O Si O O O Si O O O Si O Si O O O O O O O Si Si O O O O O O O Si Si Si O Si O O Si O O O Hf O O O Hf Hf O Hf O O O O O O O O O O Hf O O O Hf O O O Hf O O O O O Hf O O O Hf O Hf O Hf Hf O Hf O O O O O Hf Hf O Hf Hf O O O Hf O Hf Hf O O Hf O O O Hf O Hf Hf O O O O P O O O O P O O O P O O Ti P O O P O O P O O Ti", "tags": "000011000110111111111010000111101010110101001101010011001110000000001100122111212212122122211111112122112221221221221211122211112212211221222111111111111111111111111111111", "positions_angstrom": [[4.75, 7.036, 8.626], [2.42, 5.132, 5.88], [0.911, 1.338, 6.145], [9.968, 1.146, 5.376], [6.101, 10.261, 14.015], [7.332, 5.633, 9.287], [4.015, 5.354, 6.258], [6.361, 6.863, 8.836], [9.177, 10.267, 5.809], [10.284, 8.168, 9.891], [3.465, 2.228, 11.283], [8.077, 5.046, 7.979], [1.905, 3.877, 12.48], [4.002, 0.818, 10.795], [6.374, 4.604, 10.131], [0.135, 8.238, 11.49], [3.021, 4.628, 10.242], [9.642, 7.192, 12.28], [4.452, 0.843, 9.264], [2.215, 8.715, 9.205], [1.657, 4.683, 9.369], [4.184, 5.686, 7.867], [2.951, 8.468, 10.64], [8.884, 2.545, 8.091], [4.571, 6.675, 5.47], [6.017, 2.934, 6.233], [1.333, 4.062, 6.474], [6.888, 1.346, 11.441], [1.751, 7.868, 11.614], [7.316, 5.412, 12.458], [4.712, 8.607, 12.556], [9.097, 10.41, 7.449], [0.419, 3.567, 11.83], [2.568, 8.235, 5.489], [3.116, 10.041, 11.064], [8.727, 3.839, 7.118], [10.417, 9.777, 11.992], [6.934, 1.263, 9.82], [7.56, 3.459, 6.028], [8.822, 5.82, 11.883], [10.188, 4.301, 6.48], [6.746, 2.83, 12.011], [1.618, 2.688, 5.639], [0.97, 7.788, 8.842], [1.249, 6.201, 9.029], [9.765, 0.674, 11.494], [4.386, 8.223, 7.566], [0.007, 2.006, 12.069], [6.209, 0.022, 7.485], [9.786, 0.76, 9.88], [0.701, 8.116, 7.307], [10.209, 9.089, 5.288], [0.533, 3.881, 10.232], [3.299, 3.819, 11.614], [6.171, 10.5, 5.855], [0.667, 1.459, 7.745], [8.551, 5.998, 10.29], [4.695, 4.403, 12.221], [4.138, 7.453, 10.104], [5.818, 1.536, 5.393], [7.659, 10.104, 5.279], [1.819, 3.884, 7.995], [4.148, 8.184, 5.943], [5.887, 1.155, 8.594], [1.2, 8.951, 6.003], [4.926, 4.071, 5.84], [9.696, 1.158, 8.335], [5.078, 9.391, 5.354], [9.769, 4.577, 12.353], [6.264, 4.368, 11.746], [1.77, 10.483, 6.015], [5.759, 2.565, 7.804], [4.349, 7.383, 20.889], [4.322, 2.444, 24.297], [0.322, 9.447, 22.708], [6.729, 4.182, 21.185], [5.246, 2.237, 15.518], [5.142, 9.742, 20.659], [6.988, 7.694, 23.194], [0.912, 9.181, 18.591], [4.325, 5.942, 24.296], [3.179, 0.694, 24.719], [9.351, 3.741, 20.058], [5.621, 7.692, 24.666], [0.58, 6.085, 19.108], [0.324, 5.946, 22.708], [5.572, 9.446, 22.71], [2.227, 8.916, 15.386], [0.369, 4.193, 24.663], [8.098, 2.444, 22.905], [8.1, 5.944, 22.903], [3.965, 4.858, 18.216], [9.85, 4.702, 17.484], [0.719, 6.773, 16.753], [3.124, 6.675, 18.856], [5.852, 5.825, 20.582], [9.665, 7.927, 20.593], [1.479, 0.682, 21.112], [8.428, 4.194, 24.716], [10.12, 5.55, 20.715], [5.57, 2.445, 22.71], [3.18, 7.695, 24.718], [6.631, 9.417, 19.389], [9.548, 0.61, 20.169], [0.319, 2.443, 22.706], [9.574, 2.443, 24.293], [3.178, 4.194, 24.721], [4.223, 4.503, 16.159], [5.62, 4.193, 24.666], [9.577, 9.443, 24.297], [6.834, 7.57, 21.085], [9.573, 5.943, 24.294], [0.372, 0.695, 24.665], [7.956, 4.212, 18.494], [1.737, 4.194, 23.192], [2.85, 9.445, 22.906], [0.956, 2.428, 16.862], [5.573, 5.943, 22.709], [1.87, 7.82, 20.878], [8.182, 5.89, 19.711], [1.152, 4.198, 21.098], [8.431, 0.696, 24.721], [4.324, 9.444, 24.295], [6.987, 0.694, 23.195], [9.89, 2.745, 15.578], [0.428, 9.584, 20.425], [8.059, 7.92, 19.469], [6.749, 0.795, 21.034], [2.848, 2.445, 22.908], [2.851, 5.943, 22.906], [5.382, 2.563, 20.602], [5.62, 0.696, 24.668], [1.737, 0.693, 23.191], [0.752, 8.871, 16.677], [4.284, 10.398, 16.272], [8.099, 9.444, 22.912], [1.739, 7.694, 23.192], [4.259, 0.968, 20.499], [8.43, 7.691, 24.72], [0.371, 7.695, 24.664], [6.986, 4.194, 23.192], [6.864, 2.661, 19.199], [7.724, 0.749, 19.126], [0.353, 2.352, 20.519], [8.09, 7.334, 17.458], [6.412, 0.774, 17.618], [1.148, 0.483, 16.356], [7.652, 3.684, 16.51], [8.224, 8.713, 16.769], [8.207, 0.645, 11.994], [1.14, 2.25, 18.754], [8.682, 9.576, 18.036], [9.421, 8.785, 15.814], [8.517, 2.439, 16.227], [8.95, 1.991, 17.696], [6.941, 9.159, 16.145], [3.517, 9.121, 19.482], [4.172, 2.967, 16.272], [2.774, 2.382, 15.79], [5.928, 5.397, 18.541], [2.842, 0.095, 15.358], [4.92, 9.924, 13.175], [1.806, 4.587, 17.451], [4.167, 2.821, 17.838], [0.601, 5.56, 17.657], [4.291, 4.294, 20.182], [7.806, 1.37, 15.435], [3.146, 7.722, 19.972], [5.409, 0.522, 11.741], [3.654, 0.194, 13.612], [6.096, 0.454, 15.962]]}, "structure_after_r2SCAN": {"cell_angstrom": [10.5, 10.5, 30.0], "elements": "Si O Si O O Si Si O Si O O O O Si O Si O O O O Si O Si O O Si Si Si O O O O Si O O Si O O O Si O O O Si O Si O O O O O O O Si Si O O O O O O O Si Si Si O Si O O Si O O O Hf O O O Hf Hf O Hf O O O O O O O O O O Hf O O O Hf O O O Hf O O O O O Hf O O O Hf O Hf O Hf Hf O Hf O O O O O Hf Hf O Hf Hf O O O Hf O Hf Hf O O Hf O O O Hf O Hf Hf O O O O P O O O O P O O O P O O Ti P O O P O O P O O Ti", "tags": "000011000110111111111010000111101010110101001101010011001110000000001100122111212212122122211111112122112221221221221211122211112212211221222111111111111111111111111111111", "positions_angstrom": [[4.75, 7.036, 8.626], [2.42, 5.132, 5.88], [0.911, 1.338, 6.145], [9.968, 1.146, 5.376], [6.798, 10.008, 14.035], [7.344, 5.639, 9.292], [4.015, 5.354, 6.258], [6.361, 6.863, 8.836], [9.177, 10.267, 5.809], [10.274, 8.112, 9.888], [3.59, 2.109, 11.456], [8.077, 5.046, 7.979], [1.973, 3.858, 12.468], [4.183, 0.708, 10.966], [6.377, 4.625, 10.136], [0.142, 8.215, 11.484], [3.107, 4.466, 10.213], [9.653, 7.187, 12.286], [4.529, 0.792, 9.396], [2.156, 8.813, 9.24], [1.736, 4.681, 9.374], [4.184, 5.686, 7.867], [2.93, 8.446, 10.616], [8.884, 2.545, 8.091], [4.571, 6.675, 5.47], [6.017, 2.934, 6.233], [1.333, 4.062, 6.474], [7.011, 1.371, 11.393], [1.755, 7.828, 11.6], [7.35, 5.406, 12.475], [5.46, 8.415, 12.487], [9.097, 10.41, 7.449], [0.482, 3.584, 11.826], [2.568, 8.235, 5.489], [3.351, 9.883, 11.248], [8.727, 3.839, 7.118], [10.491, 9.768, 11.958], [7.001, 1.28, 9.773], [7.56, 3.459, 6.028], [8.848, 5.808, 11.894], [10.188, 4.301, 6.48], [6.834, 2.848, 11.966], [1.618, 2.688, 5.639], [0.97, 7.788, 8.842], [1.399, 6.231, 9.047], [9.865, 0.68, 11.475], [4.386, 8.223, 7.566], [0.118, 2.009, 12.027], [6.209, 0.022, 7.485], [9.844, 0.746, 9.865], [0.701, 8.116, 7.307], [10.209, 9.089, 5.288], [0.573, 3.952, 10.241], [3.374, 3.726, 11.632], [6.171, 10.5, 5.855], [0.667, 1.459, 7.745], [8.57, 5.976, 10.298], [4.743, 4.373, 12.235], [4.09, 7.419, 10.083], [5.818, 1.536, 5.393], [7.659, 10.104, 5.279], [1.819, 3.884, 7.995], [4.148, 8.184, 5.943], [5.887, 1.155, 8.594], [1.2, 8.951, 6.003], [4.926, 4.071, 5.84], [9.696, 1.158, 8.335], [5.078, 9.391, 5.354], [9.816, 4.572, 12.36], [6.306, 4.373, 11.748], [1.77, 10.483, 6.015], [5.759, 2.565, 7.804], [5.431, 6.758, 21.186], [5.42, 1.804, 24.555], [1.419, 8.808, 22.966], [7.834, 3.553, 21.435], [6.263, 1.686, 15.768], [6.289, 9.078, 20.91], [8.086, 7.054, 23.452], [1.994, 8.555, 18.861], [5.422, 5.303, 24.554], [4.276, 0.055, 24.976], [10.421, 3.096, 20.312], [6.718, 7.053, 24.924], [1.641, 5.447, 19.402], [1.422, 5.306, 22.966], [6.67, 8.807, 22.968], [3.208, 8.34, 15.778], [1.467, 3.554, 24.921], [9.196, 1.804, 23.163], [9.198, 5.305, 23.161], [5.035, 4.251, 18.493], [10.953, 4.051, 17.746], [1.702, 6.212, 17.069], [4.207, 6.044, 19.156], [6.923, 5.184, 20.848], [10.705, 7.34, 20.804], [2.551, 0.055, 21.369], [9.526, 3.555, 24.974], [11.179, 4.888, 20.987], [6.667, 1.806, 22.968], [4.278, 7.055, 24.976], [7.758, 8.81, 19.585], [10.644, -0.023, 20.337], [1.416, 1.803, 22.964], [10.671, 1.803, 24.551], [4.275, 3.555, 24.979], [5.245, 3.894, 16.456], [6.717, 3.554, 24.924], [10.674, 8.804, 24.554], [7.917, 6.959, 21.302], [10.671, 5.303, 24.551], [1.47, 0.056, 24.923], [9.028, 3.576, 18.733], [2.834, 3.555, 23.45], [3.948, 8.806, 23.164], [1.912, 1.906, 17.13], [6.67, 5.304, 22.967], [2.964, 7.21, 21.148], [9.279, 5.263, 19.917], [2.221, 3.559, 21.358], [9.528, 0.056, 24.979], [5.422, 8.805, 24.553], [8.084, 0.055, 23.453], [10.908, 2.219, 15.733], [1.51, 8.95, 20.682], [9.128, 7.279, 19.651], [7.871, 0.149, 21.27], [3.945, 1.806, 23.166], [3.949, 5.304, 23.164], [6.491, 1.904, 20.859], [6.718, 0.056, 24.926], [2.834, 0.054, 23.449], [1.664, 8.339, 16.961], [5.324, 9.842, 16.482], [9.196, 8.805, 23.17], [2.836, 7.055, 23.45], [5.386, 0.299, 20.799], [9.527, 7.052, 24.978], [1.469, 7.056, 24.922], [8.084, 3.555, 23.45], [7.963, 2.008, 19.44], [8.826, 0.121, 19.292], [1.432, 1.709, 20.769], [8.974, 6.748, 17.614], [7.523, 0.158, 17.766], [2.074, -0.066, 16.656], [8.693, 3.106, 16.75], [9.223, 8.079, 16.87], [8.322, 0.695, 11.971], [2.201, 1.687, 19.001], [9.796, 8.943, 18.11], [10.422, 8.038, 15.922], [9.554, 1.879, 16.385], [10.045, 1.403, 17.849], [8.001, 8.614, 16.183], [4.641, 8.484, 19.741], [5.198, 2.36, 16.573], [3.785, 1.782, 16.137], [7.0, 4.772, 18.812], [3.782, -0.466, 15.708], [5.579, 9.64, 13.267], [2.88, 4.028, 17.7], [5.247, 2.202, 18.131], [1.668, 4.976, 17.933], [5.392, 3.651, 20.458], [8.83, 0.832, 15.581], [4.245, 7.106, 20.254], [5.641, 0.482, 11.835], [4.292, -0.267, 13.881], [7.113, -0.113, 16.112]]}, "notes_on_the_results": {"note": "This is one small cell. Its step scatters from cell to cell by 0.6 to 1.2 V, depending on the layer, so only the mean of many is a prediction. A state's shares are as the DFT code divides it among the atoms, and another division would give other shares. In 32 of the 112 cells in the mean, cutting 3 bonds or fewer would part the two films. The other 80 have a mean shift of −0.44 ± 0.11 V."}, "run_times": ["melt and quench of 2 cells with the learned potential PET-MAD, 64 runs (171 atoms): 2,286 to 6,537 s each on 4 vCPUs (AMD EPYC, Intel Xeon).", "r²SCAN relaxation, 127 runs (171 atoms): 95 to 1,172 s each on 16 vCPUs (AMD EPYC, Intel Xeon).", "HSE06 single point, 3 runs (171 atoms): 509 to 821 s each on 16 vCPUs (AMD EPYC, Intel Xeon)."]}